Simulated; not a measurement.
{"step": "SiOCH3* → CH3O* + Si*", "face": "TaSi₂(10-12)", "about": "Part of a network of reactions for the thermal atomic layer deposition of TaSi2 on itself. The slab was cut from the crystal at rev-vdW-DF2's lattice (a = 4.800, c = 6.586 Å), and is 7.6 Å thick, with its lowest 52% of atoms held and Si outermost. In rev-vdW-DF2 it had the lowest surface energy of 24 endings of 6 low-index faces that aren't polar, each in its smallest cell, at chemical potentials midway between those of the film's equilibria with its two neighbouring solids. In rev-vdW-DF2's tests of this slab with Cl, CO and an adatom, a finer k-mesh than the energies' moved an energy of adsorption by up to 0.009 eV (0.6%), a wider cell (where the site was the same) by 0.01 eV (0.7%), and more held layers by 0.06 eV (3.8%), where the percentages are of those energies' mean size.", "method": "Plane-wave PAW DFT in our DFT code. rev-vdW-DF2 made the structures and vibrations, from starts that learned potentials proposed, and r²SCAN+rVV10, optB88-vdW and RPBE are single points on those structures. optB88-vdW is close kin to rev-vdW-DF2, so their agreement shows little, and RPBE has no dispersion, so it binds large fragments too weakly. A star marks what is adsorbed. Each fragment is alone in its cell on a clean face, where a film that grows is crowded and rough. Energies are electronic, with no zero-point energy unless they say so. The slab is Ta27Si60, with its lowest 45 atoms held, in a cell of 1.53 nm² by 25 Å, with a dipole correction. Its k-mesh is 2×2 shifted for structures and 3×3 shifted for energies, which are extrapolated from a Gaussian smearing of 0.2 eV. Each energy had a search for lower electronic states. rev-vdW-DF2's also tested for a magnet, and the other methods have spin only where it found one. Wavenumbers are with the slab held still, so by the reduced mass the stretch of a bond to one of its atoms is too low, by up to about half where that atom is much the lighter. Reactants and products are each at their lowest found, and apart, from runs that aren't among those timed here. Atoms count as bonded within 1.22 times the sum of their covalent radii plus 0.1 Å, and hollows of different stacking aren't told apart.", "search": "The learned potential PET-MAD began 18 scans and 40 guesses with the bonds half made, and refined the lowest, which it also tried at 24 other places. Another learned potential climbed from 32 copies of the lowest tops. DFT tried 3 of the lowest paths, and a lower one may exist. Moves between sites and conformers are taken to be faster than the step. One calculator jumped between all these structures, which is the likely cause of any warning on its trajectory's energy.", "known_errors": ["Against 15 barriers of small molecules on Ru, Rh, Ir and NiAl, derived from measurements (three are those of functionals that match molecular beams, one of them RPBE), the mean absolute error was 0.41 eV (46% of the mean size) in rev-vdW-DF2, 0.50 (55%) in r²SCAN+rVV10, 0.35 (39%) in optB88-vdW and 0.16 (18%) in RPBE. On average rev-vdW-DF2 put the 7 from the gas 0.56 eV (77%) too low, the 5 splittings on the surface 0.29 eV (31%) too low and the 3 recombinations 0.28 eV (22%) too high. In rev-vdW-DF2, 29 differences between them of over 0.2 eV (0.87 on average) were 58% off, and 86% had the right sign. So rev-vdW-DF2 missed our pass mark (0.2 eV and 25%, with differences under 50% off and 85% right in sign). RPBE met it. Trends between faces are barely tested. No measured case had a halogen, a precursor or a large ligand, or was on Mo or a silicide.", "A random 162 steps were searched again on PET-MAD alone, about three times as hard and from another seed. In rev-vdW-DF2 its top was over 0.1 eV lower (about 14% of a typical barrier) in 24, and that much higher in 11. Only 10 of the lower ones were converged saddles that lead to the products, and those were at most 0.5 eV lower.", "As a test of the program alone, VASP made r²SCAN+rVV10 single points on the same structures for 1099 steps of smaller fragments without spin. Its barriers differed from our DFT code's by a mean 0.004 eV (0.6% of their mean size), and by at most 0.03."], "outcome": "The top is a saddle that was converged on DFT's forces, with a negative curvature along its mode. DFT relaxations from its two sides gave the structures before and after it. Those could stop at 0.05 eV/Å, so either may be a shelf and no true minimum.", "top_above_the_reactants_eV": {"rev-vdW-DF2": 0.76, "r²SCAN+rVV10": 0.89, "optB88-vdW": 0.78, "RPBE": 0.97, "range": "0.21 eV, 25% of their mean size (0.13 eV without RPBE)"}, "reaction_energy_eV": {"rev-vdW-DF2": -0.17, "r²SCAN+rVV10": -0.17, "optB88-vdW": -0.25, "RPBE": 0.0, "range": "0.25 eV, 169% of their mean size (0.08 eV without RPBE)", "signs": "too near zero to tell"}, "rates": {"about": "By transition-state theory, at kT/h over the highest in free energy of the top and the two sides, with no tunnelling, diffusion or count of equivalent paths. Where two fragments meet, a constant is per site, and is to be multiplied by both coverages. The adsorbate's atoms vibrate harmonically on a rigid slab, with imaginary modes and those under 50 cm⁻¹ raised to that, which understates the entropy of what is loosely bound.", "°C": [200, 300, 400], "forward": {"rev-vdW-DF2_zero_point_change_to_the_top_eV": -0.02, "rev-vdW-DF2_prefactor_over_the_top_at_300_°C_per_s": "5.2e+11", "log10_rate_constant_per_s": {"rev-vdW-DF2": [3.8, 5.2, 6.1], "r²SCAN+rVV10": [2.4, 4.0, 5.2], "optB88-vdW": [3.5, 5.0, 6.0], "RPBE": [1.5, 3.3, 4.6], "range": [2.3, 1.9, 1.5], "range_without_RPBE": [1.4, 1.2, 0.9]}}, "backward": {"rev-vdW-DF2_zero_point_change_to_the_top_eV": -0.02, "rev-vdW-DF2_prefactor_over_the_top_at_300_°C_per_s": "3.1e+12", "log10_rate_constant_per_s": {"rev-vdW-DF2": [2.8, 4.5, 5.7], "r²SCAN+rVV10": [1.4, 3.3, 4.7], "optB88-vdW": [1.7, 3.6, 4.9], "RPBE": [2.3, 4.1, 5.3], "range": [1.4, 1.2, 1.0], "range_without_RPBE": [1.4, 1.2, 1.0]}}}, "in_rev-vdW-DF2": {"apart": {"SiOCH3*": "Si to 2 Si and 2 Ta", "CH3O*": "O to 1 Si and 1 Ta", "Si*": "Si to 3 Si and 1 Ta"}, "along_the_path": {"before": {"eV_against_the_top_on_the_structures_mesh": -0.77, "parting_O5–Si6_Å": 1.64, "bonded": "Si to 2 Si and 2 Ta"}, "top": {"eV_against_the_top_on_the_structures_mesh": 0.0, "parting_O5–Si6_Å": 1.82, "bonded": "O to 1 Si; Si to 2 Si and 2 Ta"}, "after": {"eV_against_the_top_on_the_structures_mesh": -0.19, "parting_O5–Si6_Å": 2.94, "bonded": "O to 1 Si; Si to 1 Si and 2 Ta"}}, "at_the_top": {"bonds_to_the_slab_Å": {"O5–Si(s)": [2.03], "Si6–Si(s)": [2.47, 2.76], "Si6–Ta(s)": [2.48, 2.6]}, "own_bonds_Å": {"C1–H2": 1.1, "C1–H3": 1.1, "C1–H4": 1.1, "C1–O5": 1.46, "O5–Si6": 1.82}, "bader_charge_e": -0.54, "bader_charges_e": {"C1": 0.42, "H2": 0.04, "H3": 0.03, "H4": 0.04, "O5": -1.36, "Si6": 0.29}, "work_function_eV": {"clean": 4.94, "with_it": 4.5}, "d_band_centre_of_the_bonded_atoms_when_clean_eV": 0.59, "largest_move_of_a_slab_atom_Å": 0.12, "wavenumbers_cm-1": "75i 98 125 170 217 236 255 331 472 915 1112 1134 1399 1423 1434 2931 3017 3040", "structure_Å": "C1 0.00 0.00 2.32; H2 0.70 0.84 2.22; H3 -1.03 0.35 2.15; H4 0.10 -0.46 3.31; O5 0.36 -1.00 1.32; Si6 -0.73 -2.18 0.47; Si(s) 1.45 -0.71 -0.36; Ta(s) -2.40 -1.96 -1.51; Ta(s) 0.70 -3.21 -1.28; Si(s) -1.67 -4.34 -0.30"}}, "run_times": ["a search for a fragment's poses with the learned potential PET-MAD (93 atoms): 606 s on 16 vCPUs (Intel Xeon).", "a search for a step's saddles with the learned potential PET-MAD (93 atoms): 1,450 s on 16 vCPUs (Intel Xeon).", "rev-vdW-DF2 search for a saddle and its ends in our DFT code, with the learned potential PET-MAD choosing the steps, 2 runs (93 atoms): 1,462 to 1,727 s each on 16 vCPUs (AMD EPYC, Intel Xeon).", "rev-vdW-DF2 relaxation of a slab in our DFT code (87 atoms): 36 s on 16 vCPUs (AMD EPYC).", "rev-vdW-DF2 single point on a slab in our DFT code, with a search for lower electronic states, 3 runs (87 to 93 atoms): 24 to 352 s each on 16 vCPUs (AMD EPYC).", "r²SCAN+rVV10 single point on a slab in our DFT code, with a search for lower electronic states, 2 runs (87 to 93 atoms): 135 to 243 s each on 16 vCPUs (AMD EPYC).", "optB88-vdW single point on a slab in our DFT code, with a search for lower electronic states, 2 runs (87 to 93 atoms): 43 to 138 s each on 16 vCPUs (AMD EPYC, Intel Xeon).", "RPBE single point on a slab in our DFT code, with a search for lower electronic states, 2 runs (87 to 93 atoms): 48 to 65 s each on 16 vCPUs (AMD EPYC).", "searches for saddles and their ends with a learned potential, and not DFT (93 atoms): 36 s on one shared H100.", "rev-vdW-DF2 force constants of an adsorbate by finite differences in our DFT code (93 atoms): 767 s on 16 vCPUs (AMD EPYC)."]}